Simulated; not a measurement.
{"formula": "ScNi2", "space_group": "Fd-3m", "property": "relaxed structure and ground state", "method": {"name": "revPBE", "program": "dft", "in_general": "The crystal is relaxed with density functional theory in a plane-wave PAW code, using revPBE, a GGA functional, with spin. DFT starts from a learned potential's guess (PET-MAD or PET-OMat) where that lies near the starting structure, and from the starting structure too where the guess goes far. A few collinear magnetic orders are tried wherever a moment survives, and the relaxation keeps the starting symmetry unless such an order lowers it. All this is at 0 K, for perfectly ordered crystals, without zero-point energy, spin–orbit coupling, a Hubbard U or long-range dispersion forces."}, "structure": {"origin_choice": 2, "cell": {"a": 6.965}, "sites": [["Sc", "8a", 0.125, 0.125, 0.125], ["Ni", "16d", 0.5, 0.5, 0.5]], "relaxed_in": "revPBE", "starting_structure": "a measured one from the Crystallography Open Database", "before_relaxation": {"space_group": "Fd-3m", "origin_choice": 2, "cell": {"a": 6.906}, "sites": [["Sc", "8a", 0.125, 0.125, 0.125], ["Ni", "16d", 0.5, 0.5, 0.5]]}}, "values": {"volume_Å3_per_atom": 14.08, "density_g_per_cm3": 6.38, "formation_energy_eV_per_atom": -0.509, "band_gap_eV": 0.0, "magnetic_order": "none"}, "measured": ["Measured at an unlisted temperature: a = 6.906 Å (Izvestiya Akademii Nauk SSSR, Metally, page 203, 1984; COD 1522484). The relaxed volume is 2.6% larger."], "notes_on_the_results": {"notes": ["Relaxed ScNi₂: space group Fd-3m, 6 atoms in the primitive cell, 14.08 Å³ per atom, 6.38 g/cm³", "Neighbours: Sc has 12 Ni at 2.89 Å and 4 Sc at 3.02 Å. Ni has 6 Ni at 2.46 Å and 6 Sc at 2.89 Å [icosahedron].", "Formation energy: −0.509 eV per atom, from hcp Sc (space group P6_3/mmc, ferromagnetic in revPBE, unlike the real metal) and ferromagnetic fcc Ni (space group Fm-3m).", "Magnetism: no moments. No lower state came from starting with parallel spins.", "Band gap (revPBE): none, so it is a metal. The density of states at the Fermi level, averaged over about 0.1 eV, is 0.73 per eV per atom."]}, "run_times": {"this_calculation": ["revPBE single point, 5 runs (6 atoms): from 4 s (5×5×5 k-mesh, spin-polarised) to 5 s (1,024 k-points) on 4 vCPUs (AMD EPYC), summing to 23 s.", "revPBE relaxation (6 atoms, 8×8×8 k-mesh, 5 steps): 7 s on 4 vCPUs (AMD EPYC).", "revPBE single point with band energies (6 atoms, 8×8×8 k-mesh, bands at 96 k-points): 5 s on 4 vCPUs (AMD EPYC).", "Together these used 2.3 vCPU-minutes."]}}